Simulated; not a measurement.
{"formula": "FeCoRhIr", "space_group": "Pmmm", "property": "altermagnetism and spin splitting", "method": {"name": "r²SCAN", "program": "dft", "known_error": "Its classing of a given order agreed with a second analysis for all 137 antiferromagnets in our tests, so it is as sure as the calculated order and structure."}, "notes": ["The values leave out spin–orbit coupling.", "The remaining notes are on the crystal's structure and ground state.", "r²SCAN puts the magnetic metals Cr, Fe and Co too low in energy beside many of their compounds, so one that has been made can seem unstable, most of all where that element is among its competing phases.", "r²SCAN can give a metal moments that are too large, or that the real one lacks, and can choose the wrong order."], "caution": "The crystal's structure or ground state is in some doubt; see the notes after the results.", "values": {"is_altermagnet": false, "largest_spin_moment_within_a_sphere_μB": 3.28}, "structure": {"cell": {"a": 3.422, "b": 3.898, "c": 3.901}, "sites": [["Fe", "1a", 0, 0, 0], ["Co", "1g", 0, 0.5, 0.5], ["Rh", "1d", 0.5, 0, 0.5], ["Ir", "1f", 0.5, 0.5, 0]], "relaxed_in": "r²SCAN", "starting_structure": "a calculated one from the Alexandria database"}, "ground_state": {"method": "r²SCAN", "program": "dft", "energy_above_hull_meV_per_atom": 67, "magnetic_order": "antiferromagnetic"}, "notes_on_the_results": {"notes": ["In the calculated order, spins are opposed in half of the Co–Fe pairs at 2.76 Å and in none of the Co–Co pairs at 3.42 Å. The real crystal's pattern can be another.", "It isn't an altermagnet, since a translation takes one spin's atoms to the other's, which makes the two spins' bands the same at every k-point. None of the orders that were searched is one.", "The remaining notes are on the crystal's structure and ground state.", "In its magnetic order, a distortion strains the crystal by up to 0.5%, which is averaged out in the structure that is given."]}}